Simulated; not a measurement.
{"formula": "Sr2Ag4ZnAl3", "space_group": "P-4m2", "property": "relaxed structure and formation energy", "method": {"name": "r²SCAN", "program": "dft", "known_error": "On alloys and other crystals with few anions or none in our tests, it missed measured formation enthalpies by 0.05 eV per atom and volumes by 1.5% on average. Its competing phases and elements may have used any of our builds. Put on one zero, their energies agreed within 0.13 meV per atom in nine of ten, but about one magnetic run in fifty ended in another state."}, "notes": ["A learned potential took the relaxation's first steps, and DFT finished it. No distortion of lower symmetry was looked for, except any that an order of spins or orbitals brings, so the crystal may be unstable against one.", "The hull is built from a list of measured and predicted phases of these elements, in the same method. Most of those were relaxed by a learned potential and then loosely by DFT, which in a few left the potential's cell as it was.", "In our tests the cohesive energies of 22 transition metals missed by 0.4 eV per atom on average, and a compound carries its elements' errors in proportion.", "The states at the Fermi level are averaged over about 0.1 eV.", "A label such as Ag1 counts that element's sites, in the structure's order.", "The formation energy is relative to fcc Sr (ferromagnetic in r²SCAN, unlike the real metal; the moments lower that metal by about 8 meV per Sr atom), fcc Ag, hcp Zn and fcc Al.", "Our list of phases has no other structure of this formula, so none was compared."], "structure": {"cell": {"a": 4.584, "c": 10.473}, "sites": [["Sr", "2g", 0, 0.5, 0.2512], ["Ag", "1a", 0, 0, 0], ["Ag", "1b", 0.5, 0.5, 0], ["Ag", "2g", 0, 0.5, 0.6271], ["Zn", "1c", 0.5, 0.5, 0.5], ["Al", "1d", 0, 0, 0.5], ["Al", "2g", 0, 0.5, 0.8769]], "relaxed_in": "r²SCAN", "before_relaxation": {"source": "a calculated one from the Alexandria database", "space_group": "P-4m2", "cell": {"a": 4.474, "c": 11.207}, "sites": [["Sr", "2g", 0, 0.5, 0.2509], ["Ag", "1a", 0, 0, 0], ["Ag", "1b", 0.5, 0.5, 0], ["Ag", "2g", 0, 0.5, 0.6354], ["Zn", "1c", 0.5, 0.5, 0.5], ["Al", "1d", 0, 0, 0.5], ["Al", "2g", 0, 0.5, 0.8721]]}}, "values": {"formation_energy_eV_per_atom": -0.23, "energy_above_hull_meV_per_atom": 69, "cohesive_energy_eV_per_atom": 2.96, "band_gap_eV": 0.0, "states_at_fermi_level_per_eV_per_atom": 0.5, "unenhanced_sommerfeld_coefficient_mJ_per_K2_per_mol_of_atoms": 1.18, "density_g_per_cm3": 5.68, "volume_Å3_per_atom": 22.0, "magnetic_order": "none", "dimensions_of_bonding": 3, "is_polar": false, "nearest_neighbours_Å": {"Ag–Al": 2.62, "Ag–Zn": 2.65, "Sr–Zn": 3.47}, "neighbours": {"Sr": "2 Zn at 3.47 Å, 6 Al (2 at 3.47 and 4 at 3.51 Å) and 8 Ag (4 at 3.48 and 4 at 3.49 Å)", "Ag1 and Ag2": "4 Al at 2.63 Å, 4 Ag at 3.24 Å and 4 Sr at 3.49 Å [distorted cuboctahedron]", "Ag3": "3 Al (1 at 2.62 and 2 at 2.65 Å), 2 Zn at 2.65 Å and 4 Sr at 3.48 Å", "Zn": "4 Ag at 2.65 Å, 4 Al at 3.24 Å and 4 Sr at 3.47 Å", "Al1": "4 Ag at 2.65 Å, 4 Zn at 3.24 Å and 4 Sr at 3.47 Å", "Al2": "5 Ag (1 at 2.62 and 4 at 2.63 Å) and 4 Sr at 3.51 Å"}, "lowest_mixture_of_other_formulas": [{"formula": "Sr2Ag6Al3", "space_group": "R-3c", "share_of_atoms": 0.55, "formation_energy_eV_per_atom": -0.286, "structure_is_by_analogy": true}, {"formula": "SrZn2Al2", "space_group": "I4/mmm", "share_of_atoms": 0.25, "formation_energy_eV_per_atom": -0.329, "structure_is_by_analogy": true}, {"formula": "SrAg2", "space_group": "Imma", "share_of_atoms": 0.1, "formation_energy_eV_per_atom": -0.287, "structure_is_from": "the Materials Project"}, {"formula": "SrAg2Al3", "space_group": "P6/mmm", "share_of_atoms": 0.1, "formation_energy_eV_per_atom": -0.302, "structure_is_from": "Alexandria"}], "energy_above_that_mixture_meV_per_atom": 69}, "notes_on_the_results": {"notes": ["No lower state came from starting with parallel spins."]}, "run_times": {"relaxation_and_ground_state": ["The learned potential PET-MAD, first guess at the structure, which DFT may not use (10 atoms): 10 s on 4 vCPUs (AMD EPYC).", "r²SCAN single point, 5 runs (10 atoms): from 13 s (144 k-points, light settings) to 31 s (384 k-points) on 4 vCPUs, summing to 1.8 min.", "r²SCAN relaxation (10 atoms, 192 k-points, 5 steps): 11 s on 16 vCPUs (AMD EPYC).", "r²SCAN single point with band energies (10 atoms, 196 k-points, bands at 121 k-points): 13 s on 16 vCPUs (AMD EPYC).", "Together these used 14 vCPU-minutes."]}}